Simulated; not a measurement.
{"formula": "La5Pd5Cu2", "space_group": "C2/m", "property": "plasma frequency and Fermi velocity", "method": {"name": "r²SCAN", "program": "The DFT code and BoltzTraP2 26.3.1", "known_error": "In our tests on 28 metals, its plasma frequencies missed the measured ones by 13% in the median and were mostly too high, most of all in the magnets Fe and FeSn, at 1.7 and 2.6 times the measured."}, "notes": ["BoltzTraP2 interpolated the bands from 4437 irreducible k-points. The sums over the Fermi surface are at 300 K, without spin–orbit coupling. The plasma frequency is Drude's, unscreened. All electrons are taken to have one mean free path λ, which isn't calculated. Correlations that make electrons heavier are left out."], "values": {"plasma_frequency_eV": 2.79, "rms_fermi_velocity_1e5_m_per_s": 3.36, "resistivity_times_mean_free_path_1e-16_ohm_m2": 23.0, "lowest_plasma_frequency_eV": 2.21, "highest_plasma_frequency_eV": 3.13, "resistivity_times_mean_free_path_along_best_axis_1e-16_ohm_m2": 19.2, "resistivity_times_mean_free_path_along_worst_axis_1e-16_ohm_m2": 33.5}, "structure": {"cell": {"a": 15.457, "b": 4.104, "c": 11.417, "beta": 128.82}, "sites": [["La", "2a", 0, 0, 0], ["La", "4i", 0.1019, 0, 0.4181], ["La", "4i", 0.1986, 0, 0.8231], ["Pd", "2d", 0, 0.5, 0.5], ["Pd", "4i", 0.2648, 0, 0.3314], ["Pd", "4i", 0.4308, 0, 0.1413], ["Cu", "4i", 0.3588, 0, 0.7417]], "relaxed_in": "r²SCAN", "starting_structure": "a calculated one from the Alexandria database"}, "ground_state": {"method": "r²SCAN", "program": "dft", "energy_above_hull_meV_per_atom": 41, "magnetic_order": "none"}, "notes_on_the_results": {"notes": ["The plasma frequency is 3.13 eV along b, 2.93 at 6° from a and 2.21 at 6° from the normal to the ab plane, with a root mean square of 2.79. On their own k-mesh, these sums have 0.62 states per eV and atom at the Fermi level.", "The resistivity times λ is 19.2 × 10⁻¹⁶ Ω m² along b, 20.7 at 5° from a and 33.5 at 5° from the normal to the ab plane, with a harmonic mean of 23.0."]}, "run_times": {"this_property": ["r²SCAN single point with band energies, 15 runs (12 atoms, 180 k-points): from 21 s (bands at 205 k-points) to 55 s (bands at 787 k-points) on 16 vCPUs (AMD EPYC), summing to 9.7 min.", "BoltzTraP2, band interpolation and Boltzmann transport, 4 runs (12 atoms, 8 bands): from 3 s (88 irreducible k-points) to 9 s (1,574 irreducible k-points) on 4 vCPUs (Intel Xeon), summing to 19 s.", "BoltzTraP2, band interpolation and Boltzmann transport (12 atoms, 8 bands, 4,437 irreducible k-points): 48 s on 32 vCPUs (AMD EPYC).", "Together these used 3.0 vCPU-hours."]}}